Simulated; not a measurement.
{"formula": "Zn3SnF8", "space_group": "Cm", "property": "electric field gradients and quadrupole couplings", "method": {"name": "r²SCAN", "program": "dft", "known_error": "In our tests on 74 crystals, 83 quadrupole couplings of various elements lay typically 10% from the measured ones, and within 25% four times in five, though small ones can be far off."}, "notes": ["The gradients are for atoms at rest. Vzz is the tensor's principal value of largest size. A coupling is the size of eQVzz/h, for the isotope's tabulated quadrupole moment Q (Stone, IAEA, INDC(NDS)-0833, 2021). A site's number counts its element's sites in the structure's order.", "Spin–orbit coupling is left out, which can move the gradients at and beside Sn. In our tests it moved some heavy elements' by next to nothing, and Bi's in Bi₂Se₃ by over half.", "The remaining notes are on the crystal's structure and ground state.", "The gap of a halide in r²SCAN is typically 25 to 35% too narrow, by our tests."], "caution": "Some of these results are doubtful; see the notes after them.", "structure": {"cell": {"a": 12.003, "b": 4.067, "c": 8.675, "beta": 118.45}, "sites": [["Zn", "2a", 0, 0, 0], ["Zn", "2a", 0.097, 0, 0.4686], ["Zn", "2a", 0.2735, 0, 0.9346], ["Sn", "2a", 0.3618, 0, 0.442], ["F", "2a", 0.0882, 0, 0.8658], ["F", "2a", 0.1112, 0, 0.2589], ["F", "2a", 0.2381, 0, 0.6892], ["F", "2a", 0.31, 0, 0.1824], ["F", "2a", 0.4692, 0, 0.9982], ["F", "2a", 0.5572, 0, 0.4784], ["F", "2a", 0.8195, 0, 0.9515], ["F", "2a", 0.9141, 0, 0.4002]], "relaxed_in": "r²SCAN", "starting_structure": "a calculated one from the Alexandria database"}, "values": {"sites": {"Zn1": {"Vzz_1e21_V_per_m2": -3.99, "asymmetry": 0.99, "isotope": "67Zn", "quadrupole_coupling_size_MHz": 11.8, "highest_NQR_line_MHz": 3.12}, "Zn2": {"Vzz_1e21_V_per_m2": -5.82, "asymmetry": 0.26, "Vzz_axis": "towards a neighbouring F", "isotope": "67Zn", "quadrupole_coupling_size_MHz": 17.2, "highest_NQR_line_MHz": 5.08}, "Zn3": {"Vzz_1e21_V_per_m2": -2.74, "asymmetry": 0.94, "Vzz_axis": "along c (towards a neighbouring F)", "isotope": "67Zn", "quadrupole_coupling_size_MHz": 8.09, "highest_NQR_line_MHz": 2.16}, "Sn": {"Vzz_1e21_V_per_m2": -24.9, "asymmetry": 0.07}, "F1": {"Vzz_1e21_V_per_m2": 10.5, "asymmetry": 0.41}, "F2": {"Vzz_1e21_V_per_m2": 9.88, "asymmetry": 0.52}, "F3": {"Vzz_1e21_V_per_m2": 11.2, "asymmetry": 0.33}, "F4": {"Vzz_1e21_V_per_m2": 13.3, "asymmetry": 0.07}, "F5": {"Vzz_1e21_V_per_m2": 7.79, "asymmetry": 0.95}, "F6": {"Vzz_1e21_V_per_m2": -7.84, "asymmetry": 0.19}, "F7": {"Vzz_1e21_V_per_m2": -8.15, "asymmetry": 0.16}, "F8": {"Vzz_1e21_V_per_m2": -6.94, "asymmetry": 0.06}}}, "ground_state": {"method": "r²SCAN", "program": "dft", "energy_above_hull_meV_per_atom": 102, "magnetic_order": "none"}, "notes_on_the_results": {"notes": ["Where the asymmetry is near 1, Vzz's sign and axis say little."]}, "run_times": {"this_property": ["r²SCAN single point with electric field gradients (12 atoms, 216 k-points): 24 s on 4 vCPUs (AMD EPYC)."]}}